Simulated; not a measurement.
{"formula": "SmErS2Br2", "space_group": "Pmm2", "property": "refractive index and optical absorption", "method": {"name": "r²SCAN+rVV10 by independent particles, moved to HSE06's gap, without excitons, local fields, phonons or spin–orbit coupling", "program": "our DFT code", "known_error": "We have no test with 4f electrons held in the core, and in our tests on 54 other crystals with direct gaps over 1.2 eV, it missed the refractive index measured below the gap by 3% on average."}, "notes": ["Local fields would lower the index and the absorption most for light polarised perpendicular to its layers. In our tests on four layered semiconductors, that index less the one within the layers was 0.2 to 0.6 too high, so a large birefringence may be half the real one, and a small one many times too small or of the wrong sign. The 4f electrons of Sm and Er are held in the core, so every transition from or to them is missing, and the real crystal can absorb light below these onsets.", "The onsets share the error of HSE06's gap. In our tests on six semiconductors with 4f electrons in the core, HSE06's gap was narrower than the measured one, mostly an edge of absorption, by 0.35 eV on average and by up to 0.6.", "The remaining notes are on the crystal's structure and ground state.", "Sm and Er are calculated as trivalent, with their 4f electrons held in the core, so those moments and levels are left out. Their PAW files are pslibrary's, regenerated with an added f projector that was set by agreement with VASP.", "Sm's empty 4f level may really lie below the conduction band, and narrow the gap.", "The gap in r²SCAN+rVV10 is usually too narrow, unless a real 4f level lies inside it."], "caution": "The crystal's structure or ground state is in some doubt; see the notes after the results.", "structure": {"cell": {"a": 4.089, "b": 5.375, "c": 8.016}, "sites": [["Sm", "1a", 0, 0, 0], ["Er", "1d", 0.5, 0.5, 0.2882], ["S", "1b", 0, 0.5, 0.0658], ["S", "1c", 0.5, 0, 0.2383], ["Br", "1b", 0, 0.5, 0.5249], ["Br", "1c", 0.5, 0, 0.751]], "relaxed_in": "r²SCAN+rVV10", "starting_structure": "a calculated one from the Open Quantum Materials Database"}, "values": {"refractive_index_at_long_wavelengths": 2.13, "electronic_permittivity": 4.52, "refractive_index_at_589_nm": 2.21, "refractive_index_at_589_nm_by_polarisation": {"along a": 2.23, "along b": 2.28, "along c": 2.13}, "birefringence_at_long_wavelengths": 0.117, "birefringence_at_589_nm": 0.154, "abbe_number": 18, "onset_of_direct_absorption_at_1_per_μm_eV": 4.13, "onset_above_band_gap_eV": 0.45, "onset_of_direct_absorption_at_10_per_μm_eV": 4.3, "direct_absorption_at_589_nm_per_μm": 0, "efficiency_of_an_ideal_solar_cell_0.5_μm_thick_by_direct_absorption_percent": 0.0}, "ground_state": {"method": "r²SCAN+rVV10", "program": "our DFT code", "energy_above_hull_meV_per_atom": 37, "magnetic_order_without_4f_moments": "none"}, "notes_on_the_results": {"notes": ["Every transition is moved up by 0.60 eV, which makes the least direct gap 3.69 eV, as in HSE06. That is also its band gap.", "The transition across r²SCAN+rVV10's least direct gap, at Γ, is forbidden or nearly so: its Kane energy 2|p|²/m is under 0.01 eV. The first transition at that point whose mean Kane energy is 1 eV or more lies 0.50 eV higher.", "Direct absorption that is under 1 per μm, but can still matter in a thick piece, begins at the least direct gap of 3.69 eV.", "The polarisations' onsets lie close together: their spread, from where one reaches 1 per μm to where all do, is 0.08 eV.", "Up to 11 eV, the mean ε₂, smoothed by 0.1 eV, has peaks of 5.9 at 5.0 eV, 5.8 at 6.5 eV and 6.8 at 8.3 eV.", "The remaining notes are on the crystal's structure and ground state.", "The crystal's relaxation moved far from the starting structure."]}, "run_times": {"this_property": ["Our DFT code, HSE06 single point with band energies (6 atoms, 32 k-points, bands at 1 k-point): 31 s on 16 vCPUs (Intel Xeon).", "Our DFT code, r²SCAN+rVV10 single point with independent-particle optics (6 atoms, 96 k-points, 48-point k-mesh for the optics, 66 bands, k·p interpolation between the k-points): 64 s on 4 vCPUs (Intel Xeon).", "Our DFT code, r²SCAN+rVV10 single point with independent-particle optics (6 atoms, 96 k-points, 1 k-point for the optics, 24 empty bands): 29 s on 4 vCPUs (Intel Xeon).", "Together these used 14 vCPU-minutes."]}}